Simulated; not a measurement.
{"formula": "Na2NiZr(P2O7)2", "space_group": "P1", "property": "altermagnetism and spin splitting", "method": {"name": "r²SCAN+U (U = 2.4 eV on Ni)", "program": "dft", "known_error": "Its classing of a given order agreed with a second analysis for all 137 antiferromagnets in our tests, so it is as sure as the calculated order and structure."}, "notes": ["The remaining notes are on the crystal's structure and ground state.", "In our tests on oxides of divalent Mn or Ni, the gap in r²SCAN with a U was mostly too narrow, by up to 1.8 eV.", "r²SCAN+U can choose the wrong magnetic order, or give one to a crystal that really has none."], "values": {"is_altermagnet": false, "largest_spin_moment_within_a_sphere_μB": 1.74}, "structure": {"cell": {"a": 6.503, "b": 6.531, "c": 6.903, "alpha": 65.69, "beta": 85.26, "gamma": 81.44}, "sites": [["Na", "1a", 0, 0, 0], ["Na", "1a", 0.2907, 0.3927, 0.6876], ["Ni", "1a", 0.447, 0.6138, 0.0499], ["Zr", "1a", 0.7607, 0.7858, 0.6059], ["P", "1a", 0.242, 0.9383, 0.5735], ["P", "1a", 0.4827, 0.0662, 0.157], ["P", "1a", 0.717, 0.353, 0.4628], ["P", "1a", 0.9728, 0.4944, 0.0592], ["O", "1a", 0.0494, 0.3419, 0.9518], ["O", "1a", 0.077, 0.7949, 0.5624], ["O", "1a", 0.129, 0.6294, 0.0869], ["O", "1a", 0.1623, 0.0977, 0.6713], ["O", "1a", 0.309, 0.077, 0.3348], ["O", "1a", 0.4132, 0.9306, 0.0499], ["O", "1a", 0.4341, 0.7672, 0.6842], ["O", "1a", 0.5017, 0.3101, 0.0126], ["O", "1a", 0.5098, 0.4646, 0.3633], ["O", "1a", 0.6827, 0.9461, 0.2877], ["O", "1a", 0.7116, 0.1058, 0.6158], ["O", "1a", 0.7752, 0.6597, 0.946], ["O", "1a", 0.7942, 0.4839, 0.576], ["O", "1a", 0.8871, 0.3394, 0.2898]], "relaxed_in": "r²SCAN+U (U = 2.4 eV on Ni)", "starting_structure": "a calculated one from the Alexandria database"}, "ground_state": {"method": "r²SCAN+U", "program": "dft", "energy_above_hull_meV_per_atom": 23, "magnetic_order": "antiferromagnetic"}, "notes_on_the_results": {"notes": ["In the calculated order, spins are opposed in all of the Ni–Ni pairs at 6.50 Å and in all at 6.53 Å. The real crystal's pattern can be another.", "It isn't an altermagnet, since a translation takes one spin's atoms to the other's, which makes the two spins' bands the same at every k-point. None of the orders that were searched is one."]}}